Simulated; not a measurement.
{"material": "amorphous Y₀.₆Al₀.₄O₁.₅ on GaN", "family": "amorphous insulators on GaN and silicon carbide", "design": {"channel": "GaN", "host": "Y", "guest": "Al", "share": 0.4, "nitrogen": 0}, "what": "one periodic stack of amorphous Y₀.₆Al₀.₄O₁.₅ and GaN(0001), with two interfaces", "formula": "Al18Ga120Y26H18N120O75", "method": "Quenched from the melt with the learned potential PET-MAD, and partly relaxed in r²SCAN with the channel's inner planes held. The barriers use this stack's line-up, HSE06 edges for the channel, and dielectric-dependent PBE0 edges for the vibrating glass. The channel is two mirrored halves, whose backs are capped with hydrogen and face each other across a gap.", "check_against_measurements": {"summary": "Barriers for holes were compared with 18 photoemission values from three groups, mostly of simple oxides on GaN. A change of insulator within one group's values was 0.63 eV off, against 1.03 eV for predicting no change, but among the metal oxides alone it was hardly better than predicting no change. Barriers for electrons failed the same check (1.6 eV off, no better than no change), and oxynitrides, the interface's own dipole and the other properties are unchecked.", "properties": {"barrier for holes": {"bar": "missed, with an error in a change of 0.63 eV, where 0.5 was allowed and predicting no change gives 1.03", "least_change_taken_as_resolved": "0.65 eV"}}, "failed": {"barrier for electrons": "an error in a change of 1.63 eV, against a bar of 0.50 and 1.60 for predicting no change"}}, "known_limit": "Against 12 measured cases on GaN and SiC, ten of this method's conduction edges were within about 0.8 eV, as often high as low. MgO's was about 3 eV too low, and that of an oxide of Al and Ti 1.5 eV too high. So a change in the barrier for electrons between insulators was no better than predicting none.", "caveats": ["By our own rule, a cell is partly crystallised if its cations' strongest Bragg peak is over half a perfect crystal's. Glassy ones have 0.15 to 0.4 of it, and some lie between.", "The hybrid's gaps of these glasses can miss those of real films by about 2 eV either way. Silica's is 9.9 eV against a measured 8.9 (Afanas'ev and Stesmans, 2000), and MgO's barriers on GaN are 2.3 eV for holes and 0.1 for electrons, against a measured 1.2 and 2.8 (Supardan and colleagues, 2019)."], "quench_ps": 13.8, "partly_crystallised": false, "strongest_bragg_peak_of_the_cations": 0.2, "barriers_ev": {"electrons": 1.75, "holes": 1.302}, "r2scan_gap_at_one_k_point_ev": 2.198, "largest_force_left_ev_angstrom": 0.09, "structure_from_learned_potential": {"lattice_angstrom": [[9.567, 5.524, 0.0], [-9.567, 5.524, 0.0], [0.0, 0.0, 45.845]], "sites_fractional": [["Ga", 0.0049, 0.5049, 0.6129], ["Ga", 0.1701, 0.8424, 0.6118], ["Ga", 0.0034, 0.0055, 0.6101], ["Ga", 0.1702, 0.3364, 0.6116], ["Ga", 0.337, 0.668, 0.6108], ["Ga", 0.3406, 0.1701, 0.6113], ["Ga", 0.4996, 0.5027, 0.6138], ["Ga", 0.6658, 0.8329, 0.6131], ["Ga", 0.5022, 0.0035, 0.6138], ["Ga", 0.6718, 0.3395, 0.6037], ["Ga", 0.8386, 0.6696, 0.6134], ["Ga", 0.8388, 0.1735, 0.6133], ["N", 0.1691, 0.6721, 0.5987], ["N", 0.3398, 0.0046, 0.5977], ["N", 0.1746, 0.172, 0.5975], ["N", 0.3367, 0.5, 0.5972], ["N", 0.5039, 0.8394, 0.598], ["N", 0.5045, 0.3394, 0.5977], ["N", 0.6683, 0.6664, 0.5993], ["N", 0.8322, 0.0043, 0.5987], ["N", 0.6709, 0.1705, 0.5989], ["N", 0.84, 0.5045, 0.5973], ["N", 0.0, 0.8363, 0.5975], ["N", 0.0017, 0.3366, 0.5981], ["Ga", 0.1672, 0.6675, 0.5558], ["Ga", 0.3343, 0.0002, 0.5554], ["Ga", 0.1677, 0.1677, 0.5551], ["Ga", 0.3339, 0.4998, 0.5552], ["Ga", 0.5009, 0.8342, 0.5556], ["Ga", 0.4984, 0.3344, 0.5545], ["Ga", 0.6667, 0.6665, 0.5563], ["Ga", 0.8325, 0.0002, 0.5558], ["Ga", 0.667, 0.1646, 0.5549], ["Ga", 0.8366, 0.503, 0.5544], ["Ga", 0.9999, 0.8334, 0.5553], ["Ga", 0.0001, 0.3337, 0.5556], ["N", 0.0, 0.5, 0.5414], ["N", 0.1667, 0.8333, 0.5414], ["N", 0.0, 0.0, 0.5414], ["N", 0.1667, 0.3333, 0.5414], ["N", 0.3333, 0.6667, 0.5414], ["N", 0.3333, 0.1667, 0.5414], ["N", 0.5, 0.5, 0.5414], ["N", 0.6667, 0.8333, 0.5414], ["N", 0.5, 0.0, 0.5414], ["N", 0.6667, 0.3333, 0.5414], ["N", 0.8333, 0.6667, 0.5414], ["N", 0.8333, 0.1667, 0.5414], ["Ga", 0.0, 0.5, 0.4987], ["Ga", 0.1667, 0.8333, 0.4987], ["Ga", 0.0, 0.0, 0.4987], ["Ga", 0.1667, 0.3333, 0.4987], ["Ga", 0.3333, 0.6667, 0.4987], ["Ga", 0.3333, 0.1667, 0.4987], ["Ga", 0.5, 0.5, 0.4987], ["Ga", 0.6667, 0.8333, 0.4987], ["Ga", 0.5, 0.0, 0.4987], ["Ga", 0.6667, 0.3333, 0.4987], ["Ga", 0.8333, 0.6667, 0.4987], ["Ga", 0.8333, 0.1667, 0.4987], ["N", 0.1667, 0.6667, 0.4847], ["N", 0.3333, 1.0, 0.4847], ["N", 0.1667, 0.1667, 0.4847], ["N", 0.3333, 0.5, 0.4847], ["N", 0.5, 0.8333, 0.4847], ["N", 0.5, 0.3333, 0.4847], ["N", 0.6667, 0.6667, 0.4847], ["N", 0.8333, 1.0, 0.4847], ["N", 0.6667, 0.1667, 0.4847], ["N", 0.8333, 0.5, 0.4847], ["N", 0.0, 0.8333, 0.4847], ["N", 1.0, 0.3333, 0.4847], ["Ga", 0.1667, 0.6667, 0.4421], ["Ga", 0.3333, 1.0, 0.4421], ["Ga", 0.1667, 0.1667, 0.4421], ["Ga", 0.3333, 0.5, 0.4421], ["Ga", 0.5, 0.8333, 0.4421], ["Ga", 0.5, 0.3333, 0.4421], ["Ga", 0.6667, 0.6667, 0.4421], ["Ga", 0.8333, 1.0, 0.4421], ["Ga", 0.6667, 0.1667, 0.4421], ["Ga", 0.8333, 0.5, 0.4421], ["Ga", 0.0, 0.8333, 0.4421], ["Ga", 1.0, 0.3333, 0.4421], ["N", 0.0, 0.5, 0.4281], ["N", 0.1667, 0.8333, 0.4281], ["N", 0.0, 0.0, 0.4281], ["N", 0.1667, 0.3333, 0.4281], ["N", 0.3333, 0.6667, 0.4281], ["N", 0.3333, 0.1667, 0.4281], ["N", 0.5, 0.5, 0.4281], ["N", 0.6667, 0.8333, 0.4281], ["N", 0.5, 0.0, 0.4281], ["N", 0.6667, 0.3333, 0.4281], ["N", 0.8333, 0.6667, 0.4281], ["N", 0.8333, 0.1667, 0.4281], ["Ga", 0.0, 0.5, 0.3854], ["Ga", 0.1667, 0.8333, 0.3854], ["Ga", 0.0, 0.0, 0.3854], ["Ga", 0.1667, 0.3333, 0.3854], ["Ga", 0.3333, 0.6667, 0.3854], ["Ga", 0.3333, 0.1667, 0.3854], ["Ga", 0.5, 0.5, 0.3854], ["Ga", 0.6667, 0.8333, 0.3854], ["Ga", 0.5, 0.0, 0.3854], ["Ga", 0.6667, 0.3333, 0.3854], ["Ga", 0.8333, 0.6667, 0.3854], ["Ga", 0.8333, 0.1667, 0.3854], ["N", 0.1667, 0.6667, 0.3714], ["N", 0.3333, 1.0, 0.3714], ["N", 0.1667, 0.1667, 0.3714], ["N", 0.3333, 0.5, 0.3714], ["N", 0.5, 0.8333, 0.3714], ["N", 0.5, 0.3333, 0.3714], ["N", 0.6667, 0.6667, 0.3714], ["N", 0.8333, 1.0, 0.3714], ["N", 0.6667, 0.1667, 0.3714], ["N", 0.8333, 0.5, 0.3714], ["N", 0.0, 0.8333, 0.3714], ["N", 1.0, 0.3333, 0.3714], ["H", 0.3333, 1.0, 0.3492], ["H", 0.1667, 0.1667, 0.3492], ["H", 0.3333, 0.5, 0.3492], ["H", 0.5, 0.8333, 0.3492], ["H", 0.6667, 0.6667, 0.3492], ["H", 0.6667, 0.1667, 0.3492], ["H", 0.8333, 0.5, 0.3492], ["H", 0.0, 0.8333, 0.3492], ["H", 1.0, 0.3333, 0.3492], ["Ga", 0.9954, 0.5002, 0.9998], ["Ga", 0.1624, 0.8329, 0.9991], ["Ga", 0.9963, 0.9952, 0.9996], ["Ga", 0.1634, 0.333, 0.0003], ["Ga", 0.3327, 0.668, 0.9989], ["Ga", 0.3323, 0.1698, 0.9998], ["Ga", 0.5002, 0.5029, 0.0019], ["Ga", 0.6622, 0.8335, 0.9993], ["Ga", 0.5005, 0.9985, 0.9997], ["Ga", 0.666, 0.3379, 0.9993], ["Ga", 0.833, 0.6677, 0.002], ["Ga", 0.833, 0.1674, 0.9991], ["N", 0.1655, 0.6675, 0.0131], ["N", 0.3319, 0.0015, 0.0126], ["N", 0.1632, 0.165, 0.0133], ["N", 0.3313, 0.5004, 0.0137], ["N", 0.4968, 0.8323, 0.0148], ["N", 0.4986, 0.3343, 0.0143], ["N", 0.6654, 0.6689, 0.0143], ["N", 0.8311, 0.9999, 0.0135], ["N", 0.6657, 0.1695, 0.0127], ["N", 0.8306, 0.5002, 0.015], ["N", 0.9993, 0.8325, 0.0151], ["N", 0.999, 0.3341, 0.0138], ["Ga", 0.1668, 0.667, 0.0559], ["Ga", 0.3331, 1.0, 0.0559], ["Ga", 0.166, 0.1661, 0.0562], ["Ga", 0.3329, 0.5005, 0.0565], ["Ga", 0.4997, 0.833, 0.0566], ["Ga", 0.5002, 0.3331, 0.0567], ["Ga", 0.6668, 0.6677, 0.0568], ["Ga", 0.833, 1.0, 0.0561], ["Ga", 0.6668, 0.1671, 0.0559], ["Ga", 0.8331, 0.4998, 0.0569], ["Ga", 0.0005, 0.8335, 0.057], ["Ga", 0.9997, 0.3333, 0.0564], ["N", 0.0, 0.5, 0.0706], ["N", 0.1667, 0.8333, 0.0706], ["N", 0.0, 0.0, 0.0706], ["N", 0.1667, 0.3333, 0.0706], ["N", 0.3333, 0.6667, 0.0706], ["N", 0.3333, 0.1667, 0.0706], ["N", 0.5, 0.5, 0.0706], ["N", 0.6667, 0.8333, 0.0706], ["N", 0.5, 0.0, 0.0706], ["N", 0.6667, 0.3333, 0.0706], ["N", 0.8333, 0.6667, 0.0706], ["N", 0.8333, 0.1667, 0.0706], ["Ga", 0.0, 0.5, 0.1133], ["Ga", 0.1667, 0.8333, 0.1133], ["Ga", 0.0, 0.0, 0.1133], ["Ga", 0.1667, 0.3333, 0.1133], ["Ga", 0.3333, 0.6667, 0.1133], ["Ga", 0.3333, 0.1667, 0.1133], ["Ga", 0.5, 0.5, 0.1133], ["Ga", 0.6667, 0.8333, 0.1133], ["Ga", 0.5, 0.0, 0.1133], ["Ga", 0.6667, 0.3333, 0.1133], ["Ga", 0.8333, 0.6667, 0.1133], ["Ga", 0.8333, 0.1667, 0.1133], ["N", 0.1667, 0.6667, 0.1273], ["N", 0.3333, 1.0, 0.1273], ["N", 0.1667, 0.1667, 0.1273], ["N", 0.3333, 0.5, 0.1273], ["N", 0.5, 0.8333, 0.1273], ["N", 0.5, 0.3333, 0.1273], ["N", 0.6667, 0.6667, 0.1273], ["N", 0.8333, 1.0, 0.1273], ["N", 0.6667, 0.1667, 0.1273], ["N", 0.8333, 0.5, 0.1273], ["N", 0.0, 0.8333, 0.1273], ["N", 1.0, 0.3333, 0.1273], ["Ga", 0.1667, 0.6667, 0.17], ["Ga", 0.3333, 1.0, 0.17], ["Ga", 0.1667, 0.1667, 0.17], ["Ga", 0.3333, 0.5, 0.17], ["Ga", 0.5, 0.8333, 0.17], ["Ga", 0.5, 0.3333, 0.17], ["Ga", 0.6667, 0.6667, 0.17], ["Ga", 0.8333, 1.0, 0.17], ["Ga", 0.6667, 0.1667, 0.17], ["Ga", 0.8333, 0.5, 0.17], ["Ga", 0.0, 0.8333, 0.17], ["Ga", 1.0, 0.3333, 0.17], ["N", 0.0, 0.5, 0.1839], ["N", 0.1667, 0.8333, 0.1839], ["N", 0.0, 0.0, 0.1839], ["N", 0.1667, 0.3333, 0.1839], ["N", 0.3333, 0.6667, 0.1839], ["N", 0.3333, 0.1667, 0.1839], ["N", 0.5, 0.5, 0.1839], ["N", 0.6667, 0.8333, 0.1839], ["N", 0.5, 0.0, 0.1839], ["N", 0.6667, 0.3333, 0.1839], ["N", 0.8333, 0.6667, 0.1839], ["N", 0.8333, 0.1667, 0.1839], ["Ga", 0.0, 0.5, 0.2266], ["Ga", 0.1667, 0.8333, 0.2266], ["Ga", 0.0, 0.0, 0.2266], ["Ga", 0.1667, 0.3333, 0.2266], ["Ga", 0.3333, 0.6667, 0.2266], ["Ga", 0.3333, 0.1667, 0.2266], ["Ga", 0.5, 0.5, 0.2266], ["Ga", 0.6667, 0.8333, 0.2266], ["Ga", 0.5, 0.0, 0.2266], ["Ga", 0.6667, 0.3333, 0.2266], ["Ga", 0.8333, 0.6667, 0.2266], ["Ga", 0.8333, 0.1667, 0.2266], ["N", 0.1667, 0.6667, 0.2406], ["N", 0.3333, 1.0, 0.2406], ["N", 0.1667, 0.1667, 0.2406], ["N", 0.3333, 0.5, 0.2406], ["N", 0.5, 0.8333, 0.2406], ["N", 0.5, 0.3333, 0.2406], ["N", 0.6667, 0.6667, 0.2406], ["N", 0.8333, 1.0, 0.2406], ["N", 0.6667, 0.1667, 0.2406], ["N", 0.8333, 0.5, 0.2406], ["N", 0.0, 0.8333, 0.2406], ["N", 1.0, 0.3333, 0.2406], ["H", 0.3333, 1.0, 0.2628], ["H", 0.1667, 0.1667, 0.2628], ["H", 0.3333, 0.5, 0.2628], ["H", 0.5, 0.8333, 0.2628], ["H", 0.6667, 0.6667, 0.2628], ["H", 0.6667, 0.1667, 0.2628], ["H", 0.8333, 0.5, 0.2628], ["H", 0.0, 0.8333, 0.2628], ["H", 1.0, 0.3333, 0.2628], ["O", 0.1586, 0.3537, 0.651], ["O", 0.5258, 0.0213, 0.6536], ["Y", 0.2752, 0.4269, 0.8629], ["Al", 0.4022, 0.4014, 0.8098], ["O", 0.3382, 0.6791, 0.9584], ["Y", 0.6942, 0.7733, 0.8769], ["O", 0.1412, 0.8348, 0.9585], ["O", 0.3495, 0.8278, 0.9128], ["Al", 0.6003, 0.0451, 0.8938], ["O", 0.8825, 0.8306, 0.6936], ["O", 0.3431, 0.194, 0.9586], ["O", 0.6767, 0.3731, 0.959], ["Al", 0.9668, 0.8077, 0.9413], ["O", 0.7826, 0.1611, 0.8943], ["Al", 0.4528, 0.3232, 0.6756], ["O", 0.37, 0.182, 0.6513], ["Al", 0.005, 0.4517, 0.8732], ["O", 0.8301, 0.6697, 0.8588], ["Y", 0.1465, 0.6356, 0.9309], ["O", 0.7005, 0.6085, 0.7305], ["Y", 0.1732, 0.0492, 0.676], ["O", 0.9726, 0.0969, 0.7166], ["O", 0.227, 0.2016, 0.8535], ["O", 0.6102, 0.3529, 0.692], ["O", 0.8452, 0.6394, 0.652], ["O", 0.9817, 0.4972, 0.9605], ["O", 0.957, 0.4933, 0.8363], ["Y", 0.8077, 0.0789, 0.7453], ["O", 0.5167, 0.6754, 0.7018], ["O", 0.8404, 0.172, 0.9589], ["O", 0.4837, 0.4292, 0.845], ["O", 0.3006, 0.5038, 0.7402], ["Y", 0.6705, 0.1836, 0.6862], ["O", 0.8478, 0.9843, 0.866], ["Y", 0.1607, 0.2747, 0.7346], ["Al", 0.1218, 0.3056, 0.924], ["Al", 0.3519, 0.3496, 0.9465], ["O", 0.6663, 0.9971, 0.7041], ["O", 0.5068, 0.4921, 0.9601], ["O", 0.0817, 0.3887, 0.7038], ["Al", 0.0159, 0.355, 0.6677], ["O", 0.9729, 0.9558, 0.9605], ["Y", 0.7087, 0.4734, 0.8248], ["O", 0.1487, 0.9117, 0.7111], ["O", 0.798, 0.1697, 0.8282], ["O", 0.0653, 0.535, 0.7834], ["Y", 0.1492, 0.5913, 0.7378], ["Y", 0.0677, 0.0139, 0.8788], ["O", 0.1945, 0.3396, 0.9598], ["Al", 0.8846, 0.782, 0.8268], ["Y", 0.4719, 0.8302, 0.6795], ["Y", 0.7484, 0.4387, 0.7362], ["O", 0.237, 0.3891, 0.8141], ["O", 0.9575, 0.6081, 0.7239], ["Al", 0.8661, 0.1478, 0.8626], ["Al", 0.6713, 0.5225, 0.946], ["O", 0.7749, 0.2578, 0.7281], ["O", 0.4994, 0.7752, 0.7881], ["Al", 0.8526, 0.6114, 0.8933], ["Y", 0.5478, 0.6637, 0.7491], ["O", 0.3675, 0.2444, 0.7932], ["Al", 0.4936, 0.2042, 0.7785], ["Y", 0.3407, 0.7848, 0.8654], ["O", 0.5308, 0.5541, 0.7936], ["Y", 0.8419, 0.9932, 0.6777], ["Y", 0.0137, 0.3484, 0.8084], ["Y", 0.8162, 0.323, 0.9315], ["O", 0.0141, 0.2009, 0.7755], ["O", 0.0146, 0.0435, 0.6489], ["O", 0.8218, 0.6668, 0.9613], ["Y", 0.139, 0.1186, 0.804], ["O", 0.7578, 0.8659, 0.7541], ["O", 0.0332, 0.9394, 0.8314], ["O", 0.2656, 0.0356, 0.8921], ["O", 0.6689, 0.8235, 0.6533], ["Y", 0.3111, 0.5087, 0.6847], ["O", 0.9095, 0.6725, 0.8024], ["Al", 0.6253, 0.1338, 0.8318], ["O", 0.6815, 0.5476, 0.9084], ["O", 0.3071, 0.2841, 0.6988], ["O", 0.4907, 0.4765, 0.6551], ["O", 0.2137, 0.7667, 0.8247], ["O", 0.3661, 0.6609, 0.649], ["O", 0.25, 0.6937, 0.6969], ["O", 0.7224, 0.7728, 0.8262], ["O", 0.4629, 0.6792, 0.8502], ["O", 0.1237, 0.9964, 0.7647], ["O", 0.4905, 0.978, 0.9598], ["O", 0.0316, 0.1396, 0.9108], ["Y", 0.9189, 0.82, 0.7386], ["O", 0.8707, 0.8388, 0.91], ["Al", 0.5497, 0.6989, 0.8155], ["Y", 0.3745, 0.8673, 0.7914], ["O", 0.0276, 0.3096, 0.858], ["O", 0.6538, 0.365, 0.7806], ["O", 0.0093, 0.717, 0.9126], ["O", 0.6037, 0.891, 0.9077], ["O", 0.1864, 0.5774, 0.8757], ["Y", 0.34, 0.0134, 0.9341], ["Al", 0.242, 0.9646, 0.7438], ["Al", 0.487, 0.8306, 0.9416], ["O", 0.3059, 0.3637, 0.9097], ["O", 0.8669, 0.4598, 0.891], ["O", 0.4144, 0.1013, 0.7478], ["O", 0.2432, 0.8114, 0.7555], ["O", 0.8524, 0.2034, 0.6564], ["O", 0.61, 0.2725, 0.8454], ["Al", 0.0465, 0.6355, 0.8113], ["O", 0.0037, 0.4974, 0.6536], ["O", 0.6385, 0.8355, 0.9598], ["Y", 0.0485, 0.6967, 0.6796], ["O", 0.5407, 0.1532, 0.9082], ["Y", 0.4338, 0.2356, 0.8748], ["Y", 0.6876, 0.6451, 0.6812], ["Y", 0.8281, 0.9975, 0.9326], ["O", 0.5358, 0.9957, 0.8572], ["O", 0.047, 0.404, 0.9136], ["O", 0.5239, 0.0861, 0.7999], ["O", 0.1683, 0.8732, 0.6509]]}, "structure_after_r2scan": {"lattice_angstrom": [[9.567, 5.524, 0.0], [-9.567, 5.524, 0.0], [0.0, 0.0, 45.845]], "sites_fractional": [["Ga", 0.0035, 0.502, 0.6129], ["Ga", 0.1681, 0.8397, 0.6122], ["Ga", 0.0019, 0.0034, 0.6105], ["Ga", 0.169, 0.3342, 0.6117], ["Ga", 0.336, 0.6658, 0.6113], ["Ga", 0.3384, 0.1669, 0.6116], ["Ga", 0.4975, 0.4994, 0.6141], ["Ga", 0.6642, 0.8299, 0.6132], ["Ga", 0.5007, 0.0008, 0.614], ["Ga", 0.6709, 0.3381, 0.6043], ["Ga", 0.8364, 0.6662, 0.6135], ["Ga", 0.8372, 0.1711, 0.6132], ["N", 0.1681, 0.6699, 0.5989], ["N", 0.338, 0.002, 0.5978], ["N", 0.1731, 0.1698, 0.5976], ["N", 0.3356, 0.4983, 0.5973], ["N", 0.5025, 0.837, 0.5981], ["N", 0.5026, 0.3366, 0.5979], ["N", 0.6662, 0.6634, 0.5993], ["N", 0.8309, 0.0022, 0.5988], ["N", 0.6695, 0.1686, 0.5989], ["N", 0.8392, 0.5022, 0.5971], ["N", 0.9983, 0.8341, 0.5977], ["N", 0.0006, 0.3343, 0.598], ["Ga", 0.1671, 0.6674, 0.556], ["Ga", 0.334, 0.9998, 0.5556], ["Ga", 0.1676, 0.1675, 0.5553], ["Ga", 0.3338, 0.4997, 0.5554], ["Ga", 0.5006, 0.8339, 0.5559], ["Ga", 0.4983, 0.3342, 0.5548], ["Ga", 0.6664, 0.6661, 0.5564], ["Ga", 0.8324, 0.9999, 0.5559], ["Ga", 0.6669, 0.1645, 0.5551], ["Ga", 0.8364, 0.5026, 0.5545], ["Ga", 0.9997, 0.8332, 0.5555], ["Ga", 0.0, 0.3335, 0.5556], ["N", 0.0, 0.5, 0.5414], ["N", 0.1667, 0.8333, 0.5414], ["N", 0.0, 0.0, 0.5414], ["N", 0.1667, 0.3333, 0.5414], ["N", 0.3333, 0.6667, 0.5414], ["N", 0.3333, 0.1667, 0.5414], ["N", 0.5, 0.5, 0.5414], ["N", 0.6667, 0.8333, 0.5414], ["N", 0.5, 0.0, 0.5414], ["N", 0.6667, 0.3333, 0.5414], ["N", 0.8333, 0.6667, 0.5414], ["N", 0.8333, 0.1667, 0.5414], ["Ga", 0.0, 0.5, 0.4987], ["Ga", 0.1667, 0.8333, 0.4987], ["Ga", 0.0, 0.0, 0.4987], ["Ga", 0.1667, 0.3333, 0.4987], ["Ga", 0.3333, 0.6667, 0.4987], ["Ga", 0.3333, 0.1667, 0.4987], ["Ga", 0.5, 0.5, 0.4987], ["Ga", 0.6667, 0.8333, 0.4987], ["Ga", 0.5, 0.0, 0.4987], ["Ga", 0.6667, 0.3333, 0.4987], ["Ga", 0.8333, 0.6667, 0.4987], ["Ga", 0.8333, 0.1667, 0.4987], ["N", 0.1667, 0.6667, 0.4847], ["N", 0.3333, 1.0, 0.4847], ["N", 0.1667, 0.1667, 0.4847], ["N", 0.3333, 0.5, 0.4847], ["N", 0.5, 0.8333, 0.4847], ["N", 0.5, 0.3333, 0.4847], ["N", 0.6667, 0.6667, 0.4847], ["N", 0.8333, 1.0, 0.4847], ["N", 0.6667, 0.1667, 0.4847], ["N", 0.8333, 0.5, 0.4847], ["N", 0.0, 0.8333, 0.4847], ["N", 1.0, 0.3333, 0.4847], ["Ga", 0.1667, 0.6667, 0.4421], ["Ga", 0.3333, 1.0, 0.4421], ["Ga", 0.1667, 0.1667, 0.4421], ["Ga", 0.3333, 0.5, 0.4421], ["Ga", 0.5, 0.8333, 0.4421], ["Ga", 0.5, 0.3333, 0.4421], ["Ga", 0.6667, 0.6667, 0.4421], ["Ga", 0.8333, 1.0, 0.4421], ["Ga", 0.6667, 0.1667, 0.4421], ["Ga", 0.8333, 0.5, 0.4421], ["Ga", 0.0, 0.8333, 0.4421], ["Ga", 1.0, 0.3333, 0.4421], ["N", 0.0, 0.5, 0.4281], ["N", 0.1667, 0.8333, 0.4281], ["N", 0.0, 0.0, 0.4281], ["N", 0.1667, 0.3333, 0.4281], ["N", 0.3333, 0.6667, 0.4281], ["N", 0.3333, 0.1667, 0.4281], ["N", 0.5, 0.5, 0.4281], ["N", 0.6667, 0.8333, 0.4281], ["N", 0.5, 0.0, 0.4281], ["N", 0.6667, 0.3333, 0.4281], ["N", 0.8333, 0.6667, 0.4281], ["N", 0.8333, 0.1667, 0.4281], ["Ga", 0.0, 0.5, 0.3854], ["Ga", 0.1667, 0.8333, 0.3854], ["Ga", 0.0, 0.0, 0.3854], ["Ga", 0.1667, 0.3333, 0.3854], ["Ga", 0.3333, 0.6667, 0.3854], ["Ga", 0.3333, 0.1667, 0.3854], ["Ga", 0.5, 0.5, 0.3854], ["Ga", 0.6667, 0.8333, 0.3854], ["Ga", 0.5, 0.0, 0.3854], ["Ga", 0.6667, 0.3333, 0.3854], ["Ga", 0.8333, 0.6667, 0.3854], ["Ga", 0.8333, 0.1667, 0.3854], ["N", 0.1667, 0.6667, 0.3714], ["N", 0.3333, 1.0, 0.3714], ["N", 0.1667, 0.1667, 0.3714], ["N", 0.3333, 0.5, 0.3714], ["N", 0.5, 0.8333, 0.3714], ["N", 0.5, 0.3333, 0.3714], ["N", 0.6667, 0.6667, 0.3714], ["N", 0.8333, 1.0, 0.3714], ["N", 0.6667, 0.1667, 0.3714], ["N", 0.8333, 0.5, 0.3714], ["N", 0.0, 0.8333, 0.3714], ["N", 1.0, 0.3333, 0.3714], ["H", 0.3333, 1.0, 0.3492], ["H", 0.1667, 0.1667, 0.3492], ["H", 0.3333, 0.5, 0.3492], ["H", 0.5, 0.8333, 0.3492], ["H", 0.6667, 0.6667, 0.3492], ["H", 0.6667, 0.1667, 0.3492], ["H", 0.8333, 0.5, 0.3492], ["H", 0.0, 0.8333, 0.3492], ["H", 1.0, 0.3333, 0.3492], ["Ga", 0.9953, 0.4985, 0.9998], ["Ga", 0.1617, 0.8309, 0.9992], ["Ga", 0.9957, 0.9932, 0.9996], ["Ga", 0.1635, 0.331, 0.0004], ["Ga", 0.3322, 0.6662, 0.9991], ["Ga", 0.3324, 0.1676, 0.0001], ["Ga", 0.4999, 0.5013, 0.0018], ["Ga", 0.6614, 0.8315, 0.9994], ["Ga", 0.5003, 0.9966, 0.9998], ["Ga", 0.6658, 0.3358, 0.9996], ["Ga", 0.8329, 0.6662, 0.0022], ["Ga", 0.8332, 0.1656, 0.9992], ["N", 0.1652, 0.6659, 0.0132], ["N", 0.3318, 0.9995, 0.0127], ["N", 0.163, 0.1631, 0.0134], ["N", 0.3314, 0.4989, 0.0136], ["N", 0.4965, 0.8306, 0.0148], ["N", 0.4986, 0.333, 0.0144], ["N", 0.6651, 0.6673, 0.0143], ["N", 0.8307, 0.9979, 0.0136], ["N", 0.6657, 0.1678, 0.0128], ["N", 0.8307, 0.4988, 0.0151], ["N", 0.9989, 0.831, 0.0151], ["N", 0.9994, 0.3326, 0.0138], ["Ga", 0.1667, 0.6668, 0.0559], ["Ga", 0.3331, 0.9997, 0.0559], ["Ga", 0.1659, 0.1659, 0.0562], ["Ga", 0.3329, 0.5004, 0.0565], ["Ga", 0.4995, 0.8329, 0.0566], ["Ga", 0.5002, 0.3331, 0.0568], ["Ga", 0.6667, 0.6675, 0.0568], ["Ga", 0.8329, 0.9997, 0.0561], ["Ga", 0.6667, 0.167, 0.0559], ["Ga", 0.8332, 0.4997, 0.0569], ["Ga", 0.0003, 0.8333, 0.057], ["Ga", 0.9998, 0.3332, 0.0563], ["N", 0.0, 0.5, 0.0706], ["N", 0.1667, 0.8333, 0.0706], ["N", 0.0, 0.0, 0.0706], ["N", 0.1667, 0.3333, 0.0706], ["N", 0.3333, 0.6667, 0.0706], ["N", 0.3333, 0.1667, 0.0706], ["N", 0.5, 0.5, 0.0706], ["N", 0.6667, 0.8333, 0.0706], ["N", 0.5, 0.0, 0.0706], ["N", 0.6667, 0.3333, 0.0706], ["N", 0.8333, 0.6667, 0.0706], ["N", 0.8333, 0.1667, 0.0706], ["Ga", 0.0, 0.5, 0.1133], ["Ga", 0.1667, 0.8333, 0.1133], ["Ga", 0.0, 0.0, 0.1133], ["Ga", 0.1667, 0.3333, 0.1133], ["Ga", 0.3333, 0.6667, 0.1133], ["Ga", 0.3333, 0.1667, 0.1133], ["Ga", 0.5, 0.5, 0.1133], ["Ga", 0.6667, 0.8333, 0.1133], ["Ga", 0.5, 0.0, 0.1133], ["Ga", 0.6667, 0.3333, 0.1133], ["Ga", 0.8333, 0.6667, 0.1133], ["Ga", 0.8333, 0.1667, 0.1133], ["N", 0.1667, 0.6667, 0.1273], ["N", 0.3333, 1.0, 0.1273], ["N", 0.1667, 0.1667, 0.1273], ["N", 0.3333, 0.5, 0.1273], ["N", 0.5, 0.8333, 0.1273], ["N", 0.5, 0.3333, 0.1273], ["N", 0.6667, 0.6667, 0.1273], ["N", 0.8333, 1.0, 0.1273], ["N", 0.6667, 0.1667, 0.1273], ["N", 0.8333, 0.5, 0.1273], ["N", 0.0, 0.8333, 0.1273], ["N", 1.0, 0.3333, 0.1273], ["Ga", 0.1667, 0.6667, 0.17], ["Ga", 0.3333, 1.0, 0.17], ["Ga", 0.1667, 0.1667, 0.17], ["Ga", 0.3333, 0.5, 0.17], ["Ga", 0.5, 0.8333, 0.17], ["Ga", 0.5, 0.3333, 0.17], ["Ga", 0.6667, 0.6667, 0.17], ["Ga", 0.8333, 1.0, 0.17], ["Ga", 0.6667, 0.1667, 0.17], ["Ga", 0.8333, 0.5, 0.17], ["Ga", 0.0, 0.8333, 0.17], ["Ga", 1.0, 0.3333, 0.17], ["N", 0.0, 0.5, 0.1839], ["N", 0.1667, 0.8333, 0.1839], ["N", 0.0, 0.0, 0.1839], ["N", 0.1667, 0.3333, 0.1839], ["N", 0.3333, 0.6667, 0.1839], ["N", 0.3333, 0.1667, 0.1839], ["N", 0.5, 0.5, 0.1839], ["N", 0.6667, 0.8333, 0.1839], ["N", 0.5, 0.0, 0.1839], ["N", 0.6667, 0.3333, 0.1839], ["N", 0.8333, 0.6667, 0.1839], ["N", 0.8333, 0.1667, 0.1839], ["Ga", 0.0, 0.5, 0.2266], ["Ga", 0.1667, 0.8333, 0.2266], ["Ga", 0.0, 0.0, 0.2266], ["Ga", 0.1667, 0.3333, 0.2266], ["Ga", 0.3333, 0.6667, 0.2266], ["Ga", 0.3333, 0.1667, 0.2266], ["Ga", 0.5, 0.5, 0.2266], ["Ga", 0.6667, 0.8333, 0.2266], ["Ga", 0.5, 0.0, 0.2266], ["Ga", 0.6667, 0.3333, 0.2266], ["Ga", 0.8333, 0.6667, 0.2266], ["Ga", 0.8333, 0.1667, 0.2266], ["N", 0.1667, 0.6667, 0.2406], ["N", 0.3333, 1.0, 0.2406], ["N", 0.1667, 0.1667, 0.2406], ["N", 0.3333, 0.5, 0.2406], ["N", 0.5, 0.8333, 0.2406], ["N", 0.5, 0.3333, 0.2406], ["N", 0.6667, 0.6667, 0.2406], ["N", 0.8333, 1.0, 0.2406], ["N", 0.6667, 0.1667, 0.2406], ["N", 0.8333, 0.5, 0.2406], ["N", 0.0, 0.8333, 0.2406], ["N", 1.0, 0.3333, 0.2406], ["H", 0.3333, 1.0, 0.2628], ["H", 0.1667, 0.1667, 0.2628], ["H", 0.3333, 0.5, 0.2628], ["H", 0.5, 0.8333, 0.2628], ["H", 0.6667, 0.6667, 0.2628], ["H", 0.6667, 0.1667, 0.2628], ["H", 0.8333, 0.5, 0.2628], ["H", 0.0, 0.8333, 0.2628], ["H", 1.0, 0.3333, 0.2628], ["O", 0.1566, 0.3502, 0.651], ["O", 0.5247, 0.0161, 0.6537], ["Y", 0.2704, 0.4157, 0.8633], ["Al", 0.3905, 0.3906, 0.8094], ["O", 0.3357, 0.6747, 0.9586], ["Y", 0.6914, 0.7642, 0.8772], ["O", 0.139, 0.8305, 0.9587], ["O", 0.348, 0.8235, 0.913], ["Al", 0.5954, 0.0383, 0.8944], ["O", 0.8798, 0.8242, 0.6928], ["O", 0.3438, 0.1891, 0.9591], ["O", 0.6768, 0.3687, 0.9593], ["Al", 0.9646, 0.8033, 0.9414], ["O", 0.7785, 0.1514, 0.895], ["Al", 0.4467, 0.3163, 0.6758], ["O", 0.3635, 0.175, 0.6516], ["Al", 0.0087, 0.4445, 0.8742], ["O", 0.8277, 0.6603, 0.8592], ["Y", 0.1443, 0.6296, 0.9305], ["O", 0.6965, 0.603, 0.7304], ["Y", 0.167, 0.0417, 0.677], ["O", 0.9697, 0.0846, 0.7171], ["O", 0.2223, 0.1903, 0.8529], ["O", 0.6028, 0.3437, 0.6924], ["O", 0.8379, 0.6295, 0.6519], ["O", 0.981, 0.4928, 0.9605], ["O", 0.9697, 0.4896, 0.8379], ["Y", 0.8046, 0.0743, 0.7455], ["O", 0.5131, 0.6709, 0.702], ["O", 0.8413, 0.1674, 0.9592], ["O", 0.4739, 0.4206, 0.8446], ["O", 0.2956, 0.4965, 0.7397], ["Y", 0.6677, 0.179, 0.6863], ["O", 0.8438, 0.9754, 0.8654], ["Y", 0.1559, 0.2682, 0.735], ["Al", 0.1201, 0.2961, 0.9244], ["Al", 0.3525, 0.3438, 0.9466], ["O", 0.6634, 0.993, 0.7041], ["O", 0.5068, 0.4879, 0.9601], ["O", 0.0752, 0.3781, 0.7038], ["Al", 0.013, 0.3496, 0.6675], ["O", 0.9706, 0.9513, 0.9606], ["Y", 0.6898, 0.4711, 0.8234], ["O", 0.1432, 0.9026, 0.7117], ["O", 0.7927, 0.1635, 0.8293], ["O", 0.0513, 0.5194, 0.7831], ["Y", 0.1408, 0.5809, 0.7384], ["Y", 0.0636, 0.0035, 0.8791], ["O", 0.1952, 0.3336, 0.96], ["Al", 0.8833, 0.77, 0.8273], ["Y", 0.467, 0.825, 0.6804], ["Y", 0.7435, 0.4325, 0.7366], ["O", 0.2284, 0.3805, 0.8144], ["O", 0.9518, 0.5974, 0.7232], ["Al", 0.8618, 0.139, 0.8632], ["Al", 0.6713, 0.5175, 0.9462], ["O", 0.7692, 0.2507, 0.7283], ["O", 0.4957, 0.7673, 0.7882], ["Al", 0.8524, 0.6031, 0.8934], ["Y", 0.5432, 0.6565, 0.7492], ["O", 0.3571, 0.2348, 0.7924], ["Al", 0.4849, 0.1943, 0.7789], ["Y", 0.3395, 0.7771, 0.8655], ["O", 0.5234, 0.5433, 0.7938], ["Y", 0.8375, 0.9873, 0.6779], ["Y", 0.0064, 0.3386, 0.8093], ["Y", 0.8153, 0.3169, 0.9319], ["O", 0.0067, 0.192, 0.7753], ["O", 0.0115, 0.0394, 0.6491], ["O", 0.8209, 0.6622, 0.9615], ["Y", 0.1294, 0.107, 0.8048], ["O", 0.75, 0.8603, 0.753], ["O", 0.0304, 0.9275, 0.8318], ["O", 0.2623, 0.0296, 0.8927], ["O", 0.6664, 0.8182, 0.6532], ["Y", 0.3061, 0.504, 0.6854], ["O", 0.9042, 0.658, 0.8032], ["Al", 0.6219, 0.1327, 0.8328], ["O", 0.6818, 0.5398, 0.9086], ["O", 0.3023, 0.2774, 0.6991], ["O", 0.4868, 0.4703, 0.6552], ["O", 0.2139, 0.7574, 0.8243], ["O", 0.3633, 0.6575, 0.6494], ["O", 0.2448, 0.6854, 0.6974], ["O", 0.7183, 0.7549, 0.8256], ["O", 0.4641, 0.6754, 0.8504], ["O", 0.1134, 0.9828, 0.7655], ["O", 0.4895, 0.9735, 0.96], ["O", 0.0295, 0.1313, 0.9108], ["Y", 0.9133, 0.8187, 0.7382], ["O", 0.8664, 0.8329, 0.9104], ["Al", 0.5457, 0.6907, 0.8156], ["Y", 0.3737, 0.8638, 0.7913], ["O", 0.0244, 0.2984, 0.8589], ["O", 0.6422, 0.3569, 0.7799], ["O", 0.0087, 0.7149, 0.9125], ["O", 0.5999, 0.8838, 0.9078], ["O", 0.191, 0.5699, 0.8772], ["Y", 0.3371, 0.0074, 0.9343], ["Al", 0.2308, 0.9491, 0.745], ["Al", 0.4844, 0.8252, 0.9418], ["O", 0.3055, 0.3532, 0.9097], ["O", 0.8728, 0.4558, 0.8921], ["O", 0.4046, 0.0816, 0.7496], ["O", 0.231, 0.7964, 0.757], ["O", 0.8494, 0.1986, 0.6561], ["O", 0.6092, 0.2744, 0.8454], ["Al", 0.0445, 0.6249, 0.8117], ["O", 0.0016, 0.4925, 0.6534], ["O", 0.6361, 0.8307, 0.96], ["Y", 0.0434, 0.6897, 0.6801], ["O", 0.5377, 0.1485, 0.9085], ["Y", 0.429, 0.2273, 0.8751], ["Y", 0.683, 0.6392, 0.6815], ["Y", 0.8244, 0.9913, 0.9326], ["O", 0.53, 0.9941, 0.8579], ["O", 0.0469, 0.3952, 0.9141], ["O", 0.5199, 0.0824, 0.801], ["O", 0.1629, 0.8676, 0.6512]]}, "definitions": "The barrier for holes is the channel's valence edge less the insulator's, and that for electrons is the insulator's conduction edge less the channel's. By our own rule, the glass's valence edge passes over one filled level for every 20 anions, which in oxides usually puts it 0.2 to 0.7 eV under the highest, and with nitrogen can put it further. Its conduction edge passes over up to as many empty levels that are spread over fewer than ten atoms.", "run_times": ["r²SCAN and HSE06 on the channel's crystal (4 atoms): 11 s on 16 vCPUs (Intel Xeon).", "melt, quench and vibrations of the glass with PET-MAD, 6 runs (105 atoms): 1,989 to 2,184 s each on 4 vCPUs (AMD EPYC).", "r²SCAN relaxation of the glass in the DFT code, 6 runs (105 atoms): 94 to 702 s each on 16 vCPUs (AMD EPYC, Intel Xeon).", "levels of the glass in the DFT code, once with HSE06 and twice with dielectric-dependent PBE0, 6 runs (105 atoms): 182 to 399 s each on 16 vCPUs (AMD EPYC, Intel Xeon).", "melt and quench of the insulator on the channel with PET-MAD, 10 runs (287 atoms): 1,051 to 1,559 s each on 16 vCPUs (AMD EPYC).", "r²SCAN relaxation of the stack in the DFT code, 10 runs (377 atoms): 304 to 1,069 s each on 16 vCPUs (AMD EPYC, Intel Xeon)."]}